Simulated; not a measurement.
{"material": "amorphous SiO₂/largely crystalline HfO₂ with an oxide layer of 75% Gd and 25% Th", "family": "dipole layers between amorphous silica and largely crystalline hafnia", "design": {"dopant": "Gd", "codopant": "Th", "share": 25}, "added_cations_1e14_per_cm2": {"Gd": 5.44, "Th": 1.81}, "method": "Learned potentials made this structure. NEP89 quenched the two films, and PET-MAD relaxed them, and then, with every mass set to 25 u, melted the middle of the stack at 5000 K, held it at 3200 K for 4.5 ps, cooled it to 1400 K in 9 ps and then to 100 K, and relaxed it. r²SCAN in VASP at 420 eV (PAW, Γ point, dipole correction) then relaxed it for up to 12 steps, towards 0.12 eV/Å. Atoms tagged 0 stayed where the potentials put them, and those tagged 2 moved as one body. A threshold shift is the vacuum step of a blank, which is the same stack with a layer of HfO₂, less this stack's. The learned potential is poor for open 4f shells, so it melted Y in place of Gd, and only the DFT relaxation tells the two apart. There Gd is trivalent, with its 4f electrons held in the core, so their levels are left out of the gap. Our DFT code has no PAW file of Eu, Gd or Yb with 4f in the core, so VASP calculated these cells. The undoped ones are our DFT code's.", "check_against_measurements": "This method missed its check: for six elements, differences between mean shifts were 0.32 V off, where 0.25 was allowed and predicting no change gives 0.44. That supports a large change's direction, and not its size. The other quantities are unchecked. Measured with Gd alone, in other stacks: about −0.35 V from a cap of unknown dose, though +0.11 V without the gate's silicon overlayer (Caraveo-Frescas et al., Applied Physics Letters, 2012). No measured shift was compared for Th.", "limits": "There is no silicon channel, gate metal or fixed charge, and the layer was put at the interface by hand. The potentials have no explicit long-range electrostatics. PET-MAD's energies favour large dipoles more than r²SCAN's do, so it probably exaggerates differences between layers. The slab's free faces can set its gap. The melt's height is fixed by an assumed volume for each oxide, which the added thickness mostly repeats.", "note": "This is one small glass. Its step scatters from glass to glass by 0.6 to 1.2 V, depending on the layer, so only the mean of many is a prediction. A state's shares are of its weight inside VASP's PAW spheres, and another division would give other shares.", "zero_of_the_shifts": "The blank only adds HfO₂ to HfO₂, which should shift nothing, yet its vacuum step lies 0.26 ± 0.05 V from that of the stack with no layer, for an unknown cause. So the zero of these shifts is unsure by about that much, and those from the blank were mostly more negative than the measured ones.", "threshold_shift_of_all_cells_V": {"mean": -0.355, "standard_error": 0.073, "cells": 128, "mean_from_the_stack_with_no_layer": -0.09}, "r2SCAN": {"vacuum_step_hafnia_less_silica_eV": -1.265, "slab_gap_eV": 3.874, "highest_filled_state_shares": {"O": 0.92, "Si": 0.0, "Hf": 0.0, "Gd": 0.05, "Th": 0.03}, "lowest_empty_state_shares": {"O": 0.18, "Si": 0.0, "Hf": 0.73, "Gd": 0.0, "Th": 0.09}, "threshold_shift_V": -0.279, "largest_force_left_eV_per_angstrom": 0.25, "dopants": {"Gd": {"effective_coordination_number": 5.49, "oxygen_bond_angstrom": 2.294, "share_of_its_oxygens_on_Si": 0.46, "share_of_its_oxygens_on_Hf": 0.54}, "Th": {"effective_coordination_number": 5.98, "oxygen_bond_angstrom": 2.345, "share_of_its_oxygens_on_Si": 0.33, "share_of_its_oxygens_on_Hf": 0.6}}, "Si_O_Si_bridges": 40, "oxygens_on_one_Si": 15, "O_O_bonds": 0}, "structure_from_the_learned_potentials": {"cell_angstrom": [10.5, 10.5, 30.0], "elements": "O Si Si Si O O O Si O O O O O O O Si O O Si Si O O Si O O Si O O Si O Si O Si O Si O O O Si O O O O O Si Si O O O Si O O O O Si O O Si O O O O O Si O Si O Si Si Si O O O O O Hf O Hf O O Hf Hf Hf Hf Hf O O O Hf O O O O Hf O Hf O O O O O O O O O O O O O Hf O Hf Hf O Hf Hf O O O O Hf Hf O O O Hf O O Hf O Hf Hf Hf O O O Hf O O O O Hf O O O O O O Gd O Th Gd Gd O O O O Gd Gd Th Gd O O O O", "tags": "111010100110101011000100100011101000011111101111011010101000010100111010111121111111212121222221221212221222122122211111211122211122221122122121111111111111111111111", "positions_angstrom": [[3.226, 7.181, 11.555], [6.179, 9.068, 10.662], [3.133, 8.7, 10.95], [6.634, 8.382, 7.718], [3.473, 2.864, 15.482], [3.826, 2.789, 9.033], [6.842, 10.478, 11.153], [9.465, 2.589, 8.485], [0.504, 2.255, 8.022], [1.527, 10.282, 20.309], [1.849, 8.588, 9.906], [0.215, 10.23, 7.979], [6.532, 7.925, 11.754], [9.564, 5.928, 6.298], [2.968, 9.871, 12.076], [0.152, 10.073, 6.344], [3.543, 1.964, 11.517], [6.702, 2.373, 9.997], [8.408, 1.641, 6.049], [4.251, 2.934, 7.493], [5.741, 6.997, 7.72], [1.888, 1.33, 13.466], [5.97, 5.375, 7.641], [7.142, 5.053, 6.577], [7.854, 4.567, 11.114], [5.689, 0.572, 6.311], [8.088, 7.968, 7.174], [10.138, 7.206, 8.609], [10.468, 1.529, 11.266], [10.087, 4.81, 14.331], [6.588, 3.977, 10.416], [8.391, 1.663, 7.684], [3.812, 3.272, 10.6], [6.766, 9.087, 9.16], [2.854, 0.858, 6.356], [1.548, 0.157, 5.684], [4.211, 0.313, 5.641], [1.15, 1.039, 10.223], [0.461, 7.645, 9.96], [7.846, 1.996, 12.431], [5.153, 3.986, 11.179], [2.717, 4.46, 10.772], [2.052, 5.551, 13.058], [4.683, 4.481, 7.194], [9.904, 9.1, 12.421], [4.041, 1.29, 15.411], [7.764, 6.082, 13.536], [9.231, 1.889, 10.082], [3.076, 2.492, 6.431], [7.472, 1.435, 11.035], [0.926, 6.264, 10.676], [6.43, 4.784, 9.076], [9.937, 8.412, 10.944], [9.149, 4.119, 8.089], [7.255, 7.61, 13.247], [2.651, 0.53, 7.967], [4.58, 9.062, 10.335], [9.586, 7.378, 7.075], [9.504, 0.503, 5.65], [8.792, 3.213, 5.65], [6.974, 1.133, 5.46], [4.387, 0.895, 13.838], [6.045, 9.573, 6.805], [3.232, 0.871, 12.681], [5.433, 1.809, 7.347], [8.686, 4.574, 6.595], [0.127, 2.863, 12.137], [9.063, 1.906, 15.968], [2.265, 5.841, 11.488], [1.196, 0.878, 8.601], [9.95, 0.235, 12.108], [10.424, 8.464, 6.178], [6.27, 2.95, 18.674], [7.974, 5.068, 19.993], [1.274, 2.66, 20.941], [9.963, 4.039, 20.406], [10.138, 1.337, 22.725], [5.004, 3.471, 17.056], [8.221, 7.545, 16.615], [8.265, 2.624, 20.733], [9.268, 9.172, 17.004], [8.672, 6.554, 18.727], [10.403, 9.067, 20.421], [7.76, 1.204, 19.147], [6.638, 5.116, 24.113], [10.015, 8.19, 18.639], [4.89, 9.068, 24.478], [2.888, 1.672, 19.17], [4.89, 7.7, 23.007], [3.461, 4.039, 18.168], [3.134, 3.865, 22.527], [6.638, 6.584, 22.719], [10.142, 3.865, 22.53], [10.138, 5.114, 24.116], [3.136, 1.336, 22.722], [2.508, 9.015, 17.281], [4.885, 3.819, 24.478], [1.391, 9.064, 24.479], [8.442, 8.048, 20.777], [10.137, 6.584, 22.723], [6.18, 0.155, 20.068], [1.39, 3.818, 24.49], [1.387, 1.007, 24.54], [8.388, 1.011, 24.539], [5.982, 5.14, 16.404], [8.385, 6.262, 24.537], [6.645, 3.863, 22.53], [4.889, 1.009, 24.532], [4.819, 2.468, 20.936], [4.889, 2.45, 23.006], [6.646, 9.113, 22.524], [0.86, 1.316, 19.077], [1.388, 7.699, 23.005], [1.387, 6.261, 24.537], [8.389, 7.701, 23.005], [3.145, 6.772, 20.218], [10.282, 5.839, 19.763], [2.484, 7.186, 18.409], [9.496, 5.382, 17.37], [1.484, 7.775, 20.94], [10.138, 10.361, 24.11], [3.16, 3.493, 20.173], [4.819, 8.033, 20.836], [0.299, 3.275, 18.747], [3.14, 6.585, 22.723], [6.641, 10.365, 24.109], [10.14, 9.114, 22.523], [9.596, 0.433, 19.879], [6.354, 4.016, 20.399], [0.728, 8.507, 16.066], [1.388, 2.452, 23.014], [8.39, 2.454, 23.012], [3.137, 10.361, 24.109], [8.393, 3.819, 24.489], [7.8, 9.792, 18.32], [0.159, 2.211, 15.611], [3.137, 5.114, 24.114], [6.642, 1.336, 22.72], [4.693, 5.137, 20.359], [4.89, 6.261, 24.54], [8.392, 9.068, 24.48], [6.664, 8.689, 20.063], [3.138, 9.113, 22.522], [3.937, 9.492, 18.564], [8.554, 8.644, 13.183], [2.056, 5.139, 20.2], [1.794, 5.348, 15.839], [0.662, 8.814, 13.402], [8.705, 3.91, 12.879], [8.182, 3.023, 15.196], [3.841, 0.061, 20.446], [8.302, 5.286, 15.604], [0.841, 0.105, 14.98], [9.111, 0.245, 15.626], [6.27, 7.955, 14.481], [8.703, 1.892, 17.555], [2.934, 0.166, 15.911], [1.839, 7.17, 14.656], [1.239, 5.256, 17.944], [1.454, 3.668, 14.331], [5.708, 7.391, 16.435], [6.621, 7.29, 18.674], [0.818, 10.492, 17.566], [3.517, 7.909, 15.939], [5.284, 1.523, 16.423]]}, "structure_after_r2SCAN": {"cell_angstrom": [10.5, 10.5, 30.0], "elements": "O Si Si Si O O O Si O O O O O O O Si O O Si Si O O Si O O Si O O Si O Si O Si O Si O O O Si O O O O O Si Si O O O Si O O O O Si O O Si O O O O O Si O Si O Si Si Si O O O O O Hf O Hf O O Hf Hf Hf Hf Hf O O O Hf O O O O Hf O Hf O O O O O O O O O O O O O Hf O Hf Hf O Hf Hf O O O O Hf Hf O O O Hf O O Hf O Hf Hf Hf O O O Hf O O O O Hf O O O O O O Gd O Th Gd Gd O O O O Gd Gd Th Gd O O O O", "tags": "111010100110101011000100100011101000011111101111011010101000010100111010111121111111212121222221221212221222122122211111211122211122221122122121111111111111111111111", "positions_angstrom": [[3.218, 7.197, 11.49], [6.111, 9.083, 10.625], [3.102, 8.723, 10.911], [6.634, 8.382, 7.718], [3.447, 2.924, 15.419], [3.826, 2.789, 9.033], [6.741, 10.493, 11.155], [9.465, 2.589, 8.485], [0.504, 2.255, 8.022], [1.381, 10.465, 20.188], [1.8, 8.62, 9.892], [0.215, 10.23, 7.979], [6.44, 7.93, 11.705], [9.564, 5.928, 6.298], [2.974, 9.884, 12.056], [0.152, 10.073, 6.344], [3.548, 1.983, 11.502], [6.679, 2.386, 10.009], [8.408, 1.641, 6.049], [4.251, 2.934, 7.493], [5.741, 6.997, 7.72], [1.87, 1.368, 13.409], [5.97, 5.375, 7.641], [7.142, 5.053, 6.577], [7.852, 4.588, 11.098], [5.689, 0.572, 6.311], [8.088, 7.968, 7.174], [10.138, 7.206, 8.609], [10.451, 1.561, 11.242], [10.075, 4.952, 14.329], [6.58, 3.993, 10.421], [8.391, 1.663, 7.684], [3.807, 3.29, 10.587], [6.766, 9.087, 9.16], [2.854, 0.858, 6.356], [1.548, 0.157, 5.684], [4.211, 0.313, 5.641], [1.145, 1.047, 10.221], [0.426, 7.667, 9.956], [7.802, 1.987, 12.452], [5.142, 4.009, 11.179], [2.714, 4.488, 10.709], [2.077, 5.548, 13.015], [4.683, 4.481, 7.194], [9.81, 9.134, 12.352], [3.992, 1.339, 15.383], [7.763, 6.142, 13.426], [9.233, 1.92, 10.066], [3.076, 2.492, 6.431], [7.398, 1.433, 11.065], [0.895, 6.298, 10.692], [6.43, 4.784, 9.076], [9.856, 8.439, 10.886], [9.149, 4.119, 8.089], [7.185, 7.644, 13.177], [2.651, 0.53, 7.967], [4.526, 9.086, 10.242], [9.586, 7.378, 7.075], [9.504, 0.503, 5.65], [8.792, 3.213, 5.65], [6.974, 1.133, 5.46], [4.369, 0.915, 13.825], [6.045, 9.573, 6.805], [3.222, 0.89, 12.658], [5.433, 1.809, 7.347], [8.686, 4.574, 6.595], [0.11, 2.897, 12.113], [8.935, 1.987, 15.882], [2.261, 5.856, 11.448], [1.196, 0.878, 8.601], [9.915, 0.271, 12.084], [10.424, 8.464, 6.178], [6.18, 3.065, 18.583], [7.83, 5.189, 19.86], [1.115, 2.849, 20.828], [9.795, 4.17, 20.298], [9.985, 1.537, 22.599], [4.918, 3.56, 16.973], [8.096, 7.706, 16.591], [8.109, 2.772, 20.638], [9.132, 9.317, 16.965], [8.551, 6.73, 18.703], [10.274, 9.259, 20.327], [7.608, 1.359, 19.063], [6.485, 5.316, 23.988], [9.908, 8.344, 18.578], [4.736, 9.268, 24.352], [2.712, 1.848, 19.066], [4.736, 7.9, 22.882], [3.421, 4.157, 18.094], [2.98, 4.065, 22.402], [6.484, 6.783, 22.593], [9.988, 4.065, 22.405], [9.984, 5.314, 23.991], [2.982, 1.536, 22.597], [2.376, 9.142, 17.193], [4.732, 4.018, 24.353], [1.237, 9.264, 24.354], [8.301, 8.21, 20.674], [9.984, 6.784, 22.598], [6.038, 0.332, 19.976], [1.236, 4.017, 24.365], [1.234, 1.207, 24.414], [8.234, 1.211, 24.413], [5.868, 5.226, 16.344], [8.231, 6.462, 24.412], [6.492, 4.063, 22.405], [4.736, 1.209, 24.406], [4.671, 2.653, 20.821], [4.735, 2.65, 22.881], [6.492, 9.313, 22.399], [0.698, 1.478, 18.951], [1.234, 7.899, 22.879], [1.233, 6.461, 24.412], [8.235, 7.901, 22.88], [3.018, 6.943, 20.152], [10.129, 5.982, 19.752], [2.392, 7.351, 18.339], [9.405, 5.598, 17.332], [1.345, 7.96, 20.829], [9.984, 10.561, 23.985], [3.016, 3.665, 20.063], [4.675, 8.218, 20.732], [0.16, 3.437, 18.639], [2.986, 6.785, 22.597], [6.487, 10.564, 23.984], [9.987, 9.313, 22.398], [9.457, 0.602, 19.779], [6.205, 4.176, 20.288], [0.611, 8.59, 16.02], [1.234, 2.652, 22.888], [8.236, 2.654, 22.886], [2.984, 10.56, 23.984], [8.24, 4.019, 24.363], [7.662, 9.913, 18.282], [0.022, 2.279, 15.469], [2.983, 5.313, 23.989], [6.488, 1.535, 22.594], [4.572, 5.313, 20.267], [4.736, 6.461, 24.415], [8.238, 9.267, 24.355], [6.531, 8.865, 19.957], [2.984, 9.312, 22.397], [3.812, 9.644, 18.454], [8.446, 8.726, 13.108], [1.951, 5.318, 20.07], [1.8, 5.421, 15.781], [0.569, 8.811, 13.311], [8.691, 3.936, 12.885], [8.061, 3.137, 15.15], [3.692, 0.236, 20.32], [8.206, 5.436, 15.558], [0.706, 0.154, 14.857], [8.951, 0.334, 15.541], [6.196, 7.927, 14.421], [8.627, 1.969, 17.481], [2.83, 0.271, 15.865], [1.754, 7.238, 14.574], [1.115, 5.438, 17.867], [1.432, 3.736, 14.33], [5.564, 7.488, 16.411], [6.505, 7.419, 18.632], [0.676, 10.625, 17.464], [3.389, 8.041, 15.87], [5.223, 1.579, 16.407]]}, "run_times": ["melt and quench of 2 cells with the learned potential PET-MAD, 64 runs (165 atoms): 2,091 to 6,829 s each on 4 vCPUs (AMD EPYC, Intel Xeon).", "r²SCAN relaxation in VASP, 128 runs (165 atoms): 1,042 to 4,880 s each on 16 vCPUs (AMD EPYC, Intel Xeon).", "HSE06 single point in VASP, 4 runs (165 atoms): 1,781 to 2,546 s each on 16 vCPUs (AMD EPYC)."]}